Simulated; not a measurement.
{"material": "monolayer SnS₂ on TiSe₂", "family": "contacts to monolayer semiconductors", "design": {"channel": "SnS2", "contact": "TiSe2", "face": null}, "system": "monolayer SnS₂ on TiSe₂", "channel": "SnS₂", "contact": "TiSe₂", "contact_structure": "1T", "contact_face": "(0001)", "method": "One unstrained sheet on a slab of the contact, relaxed in r²SCAN+rVV10 by our DFT code, with 0.1 eV of Gaussian smearing, from a structure that the learned potential PET-MAD had chosen and relaxed. The free sheet's HSE06 band edges, with spin–orbit shifts from r²SCAN in VASP, are placed by the electrostatic potential at the sheet's innermost atoms. The values are the cells' weighted mean.", "check_against_measurements": {"summary": "Against published spectra of 18 monolayers on clean conductors (such as those of Bruix et al.), hole barriers were 0.20 eV off (root mean square, and 0.64 at worst), and the change from one channel to another 0.13 eV off, while three monolayer transistors' electron barriers (Xing et al. and Liu et al.) were 0.16 to 0.63 eV under the calculated ones. The change from one contact to another is much less sure: in those spectra it was 0.23 eV off, no better than predicting no change (0.20), and in devices, mostly of thicker flakes that were calculated as one sheet, it was 0.34 eV off against 0.42, a gain that rests on one laboratory's series, with only 5 of 14 large calculated changes measured at half their size or more. One more measured contact gave no result, as its relaxation didn't settle. A later comparison, with one spectrum each of MoSSe, WSSe, PtTe₂, phosphorene, arsenene and PbI₂ (such as that of Sakano et al.), was worse: their hole barriers were 0.38 eV off (0.73 for phosphorene), and a change of channel 0.41 eV, against 0.73 for predicting none. Beyond those, only the dichalcogenides of Mo and W, PtSe₂, InSe and GaSe were compared. The other properties, the metallic compounds and most of the other contacts weren't.", "properties": {"electron barrier": {"bar": "missed, with an error of 0.23 eV in a change of contact in spectra, against 0.20 for predicting no change, though it met the bar in devices and, over all the spectra, for a change of channel", "least_change_taken_as_resolved": "0.45 eV"}, "hole barrier": {"bar": "missed, with an error of 0.23 eV in a change of contact in spectra, against 0.20 for predicting no change, though it met the bar in devices and, over all the spectra, for a change of channel", "least_change_taken_as_resolved": "0.45 eV"}}, "failed": {"a barrier's change between two contacts, against spectra": "an error in a change of 0.23 eV, against a bar of 0.40 and 0.20 for predicting no change, though it beat that against devices"}}, "limits": "This is an ideal, clean and static contact to an undoped sheet, unlike a metal that is evaporated straight onto one. The free sheet's edges are moved rigidly, which leaves out the contact's screening of the gap and the mixing of their states. Barriers read from transistors can be far lower. Only pure Fe, Co and Ni have spin, and no charge density wave is looked for, though a contact's free top layer can relax into one. The sheet can shift one thin slab's work function by up to about 0.3 eV.", "definitions": "The electron barrier is the sheet's conduction edge less the Fermi level, and the hole barrier the Fermi level less its valence edge. The spacing is between the two facing planes of atoms. The work of separation parts the two without letting either relax.", "free_sheet": {"structure": "1T", "lattice_A": [3.655, 3.655], "ionisation_energy_eV": 7.399, "electron_affinity_eV": 4.935}, "values": {"electron_barrier_eV": 0.519, "hole_barrier_eV": 1.944, "work_function_of_slab_underside_eV": 5.52, "vacuum_level_change_on_adding_sheet_eV": -0.061, "rigid_work_of_separation_J_per_m2": 0.245, "spacing_between_outer_planes_A": 3.309}, "cells": [{"contact_thickness": "2 layers", "contact_strains": [-0.0092, -0.0092], "area_A2": 138.85, "weight": 0.773, "values": {"electron_barrier_eV": 0.479, "hole_barrier_eV": 1.984, "work_function_of_slab_underside_eV": 5.491, "vacuum_level_change_on_adding_sheet_eV": -0.071, "rigid_work_of_separation_J_per_m2": 0.233, "spacing_between_outer_planes_A": 3.389}, "largest_force_eV_per_A": 0.034, "structure_from_learned_potential": {"cell_A": [[-0.0, 12.662, 0.0], [-10.966, -6.331, 0.0], [0.0, 0.0, 29.563]], "symbols": ["Sn", "S", "S", "Sn", "S", "S", "Sn", "S", "S", "Sn", "S", "S", "Sn", "S", "S", "Sn", "S", "S", "Sn", "S", "S", "Sn", "S", "S", "Sn", "S", "S", "Sn", "S", "S", "Sn", "S", "S", "Sn", "S", "S", "Se", "Se", "Se", "Se", "Se", "Se", "Se", "Se", "Se", "Se", "Se", "Se", "Se", "Ti", "Ti", "Ti", "Ti", "Ti", "Ti", "Ti", "Ti", "Ti", "Ti", "Ti", "Ti", "Ti", "Se", "Se", "Se", "Se", "Se", "Se", "Se", "Se", "Se", "Se", "Se", "Se", "Se", "Se", "Se", "Se", "Se", "Se", "Se", "Se", "Se", "Se", "Se", "Se", "Se", "Se", "Ti", "Ti", "Ti", "Ti", "Ti", "Ti", "Ti", "Ti", "Ti", "Ti", "Ti", "Ti", "Ti", "Se", "Se", "Se", "Se", "Se", "Se", "Se", "Se", "Se", "Se", "Se", "Se", "Se"], "positions_A": [[-9.51, 7.481, 21.069], [-9.524, 9.583, 22.55], [-7.672, 8.554, 19.616], [-5.852, 7.488, 21.065], [-5.846, 9.591, 22.554], [-4.03, 8.558, 19.59], [-7.684, 10.65, 21.12], [-7.691, 12.772, 22.563], [-5.87, 11.714, 19.63], [-9.52, 13.816, 21.088], [-9.522, 15.938, 22.524], [-7.702, 14.859, 19.603], [-4.027, 10.657, 21.08], [-4.022, 12.772, 22.534], [-2.21, 11.713, 19.577], [-5.863, 13.823, 21.084], [-5.863, 15.94, 22.523], [-4.047, 14.874, 19.583], [-7.688, 16.984, 21.048], [-7.685, 19.086, 22.525], [-5.857, 18.045, 19.577], [-0.377, 10.652, 21.046], [-0.381, 12.757, 22.515], [1.455, 11.705, 19.573], [-2.204, 13.818, 21.044], [-2.21, 15.921, 22.517], [-0.359, 14.868, 19.586], [-4.032, 16.983, 21.045], [-4.026, 19.091, 22.517], [-2.198, 18.028, 19.578], [-0.377, 16.975, 21.069], [-0.391, 19.09, 22.533], [1.46, 18.025, 19.628], [-2.203, 20.147, 21.048], [-2.196, 22.259, 22.521], [-0.378, 21.193, 19.582], [0.003, 0.001, 16.214], [-0.831, 3.423, 16.194], [-3.366, 0.96, 16.201], [-5.908, -1.475, 16.157], [-8.441, -3.888, 16.17], [-1.678, 6.824, 16.201], [-4.21, 4.375, 16.208], [-6.729, 1.927, 16.179], [-9.262, -0.483, 16.157], [-2.533, 10.216, 16.206], [-5.075, 7.787, 16.193], [-7.59, 5.349, 16.207], [-10.105, 2.917, 16.202], [-1.4, 1.44, 14.678], [-2.25, 4.855, 14.673], [-4.76, 2.402, 14.664], [-7.298, -0.027, 14.624], [-9.846, -2.447, 14.638], [-3.102, 8.247, 14.672], [-5.626, 5.807, 14.676], [-8.14, 3.379, 14.667], [-10.682, 0.962, 14.654], [-3.927, -1.012, 14.657], [-6.476, -3.446, 14.638], [-9.003, 6.789, 14.67], [-0.559, 10.686, 14.684], [-1.953, -0.492, 13.134], [-2.799, 2.92, 13.13], [-5.319, 0.484, 13.109], [-7.87, -1.958, 13.095], [-10.405, -4.396, 13.122], [-3.655, 6.325, 13.131], [-6.175, 3.89, 13.127], [-8.712, 1.468, 13.11], [-0.287, 5.363, 13.115], [-4.488, 9.727, 13.116], [-7.031, 7.282, 13.12], [-9.558, 4.862, 13.135], [-1.125, 8.771, 13.131], [0.0, 0.0, 10.072], [-0.844, 3.409, 10.072], [-3.374, 0.974, 10.072], [-5.905, -1.461, 10.072], [-8.435, -3.896, 10.072], [-1.687, 6.818, 10.072], [-4.218, 4.383, 10.072], [-6.748, 1.948, 10.072], [-9.279, -0.487, 10.072], [-2.53, 10.227, 10.072], [-5.061, 7.792, 10.072], [-7.592, 5.357, 10.072], [-10.122, 2.922, 10.072], [-1.406, 1.461, 8.536], [-2.249, 4.87, 8.536], [-4.78, 2.435, 8.536], [-7.31, 0.0, 8.536], [-9.841, -2.435, 8.536], [-3.093, 8.279, 8.536], [-5.623, 5.844, 8.536], [-8.154, 3.409, 8.536], [-10.684, 0.974, 8.536], [-3.936, -0.974, 8.536], [-6.467, -3.409, 8.536], [-8.997, 6.818, 8.536], [-0.562, 10.714, 8.536], [-1.968, -0.487, 7.0], [-2.812, 2.922, 7.0], [-5.342, 0.487, 7.0], [-7.873, -1.948, 7.0], [-10.403, -4.383, 7.0], [-3.655, 6.331, 7.0], [-6.186, 3.896, 7.0], [-8.716, 1.461, 7.0], [-0.281, 5.357, 7.0], [-4.499, 9.74, 7.0], [-7.029, 7.305, 7.0], [-9.56, 4.87, 7.0], [-1.125, 8.766, 7.0]]}, "structure_after_dft": {"cell_A": [[-0.0, 12.662, 0.0], [-10.966, -6.331, 0.0], [0.0, 0.0, 29.563]], "symbols": ["Sn", "S", "S", "Sn", "S", "S", "Sn", "S", "S", "Sn", "S", "S", "Sn", "S", "S", "Sn", "S", "S", "Sn", "S", "S", "Sn", "S", "S", "Sn", "S", "S", "Sn", "S", "S", "Sn", "S", "S", "Sn", "S", "S", "Se", "Se", "Se", "Se", "Se", "Se", "Se", "Se", "Se", "Se", "Se", "Se", "Se", "Ti", "Ti", "Ti", "Ti", "Ti", "Ti", "Ti", "Ti", "Ti", "Ti", "Ti", "Ti", "Ti", "Se", "Se", "Se", "Se", "Se", "Se", "Se", "Se", "Se", "Se", "Se", "Se", "Se", "Se", "Se", "Se", "Se", "Se", "Se", "Se", "Se", "Se", "Se", "Se", "Se", "Se", "Ti", "Ti", "Ti", "Ti", "Ti", "Ti", "Ti", "Ti", "Ti", "Ti", "Ti", "Ti", "Ti", "Se", "Se", "Se", "Se", "Se", "Se", "Se", "Se", "Se", "Se", "Se", "Se", "Se"], "positions_A": [[-9.513, 7.481, 21.056], [-9.521, 9.583, 22.54], [-7.673, 8.549, 19.61], [-5.855, 7.486, 21.06], [-5.846, 9.592, 22.541], [-4.03, 8.553, 19.588], [-7.686, 10.65, 21.1], [-7.691, 12.771, 22.549], [-5.869, 11.716, 19.62], [-9.52, 13.817, 21.073], [-9.523, 15.937, 22.518], [-7.701, 14.864, 19.599], [-4.028, 10.655, 21.063], [-4.021, 12.767, 22.527], [-2.21, 11.715, 19.574], [-5.862, 13.821, 21.074], [-5.861, 15.937, 22.52], [-4.043, 14.874, 19.584], [-7.69, 16.984, 21.046], [-7.688, 19.086, 22.52], [-5.859, 18.042, 19.578], [-0.377, 10.652, 21.034], [-0.377, 12.754, 22.512], [1.456, 11.705, 19.571], [-2.203, 13.816, 21.044], [-2.209, 15.921, 22.517], [-0.365, 14.868, 19.586], [-4.033, 16.982, 21.041], [-4.027, 19.091, 22.515], [-2.2, 18.029, 19.581], [-0.378, 16.977, 21.066], [-0.386, 19.094, 22.528], [1.455, 18.025, 19.62], [-2.204, 20.148, 21.046], [-2.196, 22.262, 22.515], [-0.381, 21.192, 19.58], [0.003, -0.002, 16.226], [-0.835, 3.416, 16.202], [-3.367, 0.957, 16.209], [-5.905, -1.48, 16.174], [-8.44, -3.893, 16.185], [-1.677, 6.817, 16.21], [-4.209, 4.373, 16.214], [-6.729, 1.928, 16.19], [-9.262, -0.488, 16.173], [-2.531, 10.21, 16.218], [-5.07, 7.781, 16.201], [-7.586, 5.348, 16.215], [-10.103, 2.914, 16.215], [-1.406, 1.454, 14.676], [-2.252, 4.865, 14.668], [-4.774, 2.426, 14.664], [-7.306, -0.007, 14.635], [-9.846, -2.439, 14.645], [-3.095, 8.269, 14.671], [-5.626, 5.834, 14.667], [-8.15, 3.401, 14.669], [-10.685, 0.97, 14.662], [-3.933, -0.986, 14.664], [-6.471, -3.42, 14.644], [-9.001, 6.809, 14.675], [-0.561, 10.705, 14.69], [-1.954, -0.5, 13.143], [-2.8, 2.913, 13.136], [-5.321, 0.476, 13.121], [-7.87, -1.961, 13.109], [-10.405, -4.399, 13.132], [-3.652, 6.321, 13.136], [-6.176, 3.885, 13.134], [-8.71, 1.462, 13.122], [-0.284, 5.357, 13.125], [-4.487, 9.723, 13.127], [-7.031, 7.282, 13.13], [-9.559, 4.859, 13.144], [-1.12, 8.765, 13.141], [0.0, 0.0, 10.068], [-0.844, 3.409, 10.068], [-3.374, 0.974, 10.068], [-5.905, -1.461, 10.068], [-8.435, -3.896, 10.068], [-1.687, 6.818, 10.068], [-4.218, 4.383, 10.068], [-6.748, 1.948, 10.068], [-9.279, -0.487, 10.068], [-2.53, 10.227, 10.068], [-5.061, 7.792, 10.068], [-7.592, 5.357, 10.068], [-10.122, 2.922, 10.068], [-1.406, 1.461, 8.538], [-2.249, 4.87, 8.538], [-4.78, 2.435, 8.538], [-7.31, 0.0, 8.538], [-9.841, -2.435, 8.538], [-3.093, 8.279, 8.538], [-5.623, 5.844, 8.538], [-8.154, 3.409, 8.538], [-10.684, 0.974, 8.538], [-3.936, -0.974, 8.538], [-6.467, -3.409, 8.538], [-8.997, 6.818, 8.538], [-0.562, 10.714, 8.538], [-1.968, -0.487, 6.998], [-2.812, 2.922, 6.998], [-5.342, 0.487, 6.998], [-7.873, -1.948, 6.998], [-10.403, -4.383, 6.998], [-3.655, 6.331, 6.998], [-6.186, 3.896, 6.998], [-8.716, 1.461, 6.998], [-0.281, 5.357, 6.998], [-4.499, 9.74, 6.998], [-7.029, 7.305, 6.998], [-9.56, 4.87, 6.998], [-1.125, 8.766, 6.998]]}}, {"contact_thickness": "2 layers", "contact_strains": [0.0313, 0.0313], "area_A2": 11.57, "weight": 0.227, "values": {"electron_barrier_eV": 0.654, "hole_barrier_eV": 1.809, "work_function_of_slab_underside_eV": 5.62, "vacuum_level_change_on_adding_sheet_eV": -0.027, "rigid_work_of_separation_J_per_m2": 0.286, "spacing_between_outer_planes_A": 3.036}, "largest_force_eV_per_A": 0.002, "structure_from_learned_potential": {"cell_A": [[3.655, 0.0, 0.0], [-1.828, 3.165, 0.0], [0.0, 0.0, 29.044]], "symbols": ["Sn", "S", "S", "Se", "Ti", "Se", "Se", "Ti", "Se"], "positions_A": [[1.828, 1.118, 20.578], [1.826, 3.228, 22.044], [3.654, 2.174, 19.107], [-0.007, 0.069, 16.017], [1.822, 1.076, 14.541], [-0.006, 2.174, 13.056], [0.0, 0.0, 9.964], [1.828, 1.055, 8.48], [0.0, 2.11, 7.0]]}, "structure_after_dft": {"cell_A": [[3.655, 0.0, 0.0], [-1.828, 3.165, 0.0], [0.0, 0.0, 29.044]], "symbols": ["Sn", "S", "S", "Se", "Ti", "Se", "Se", "Ti", "Se"], "positions_A": [[1.826, 1.11, 20.511], [1.826, 3.221, 21.978], [3.653, 2.165, 19.043], [-0.001, 0.032, 16.007], [1.826, 1.088, 14.531], [-0.001, 2.141, 13.055], [0.0, 0.0, 10.028], [1.828, 1.055, 8.554], [0.0, 2.11, 7.074]]}}], "run_times": ["starting structure from the learned potential PET-MAD, 2 runs (9 to 114 atoms): 17 to 38 s each on 16 vCPUs (AMD EPYC).", "r²SCAN+rVV10 relaxation in our DFT code (114 atoms): 355 s on 60 vCPUs (AMD EPYC).", "r²SCAN+rVV10 single point in our DFT code (114 atoms): 170 s on 60 vCPUs (AMD EPYC).", "r²SCAN+rVV10 single points on the whole and its two parts in our DFT code (114 atoms): 288 s on 60 vCPUs (AMD EPYC).", "r²SCAN+rVV10 relaxation in our DFT code (9 atoms): 26 s on 16 vCPUs (AMD EPYC).", "r²SCAN+rVV10 single point in our DFT code (9 atoms): 13 s on 16 vCPUs (AMD EPYC).", "r²SCAN+rVV10 single points on the whole and its two parts in our DFT code (9 atoms): 27 s on 16 vCPUs (AMD EPYC)."]}